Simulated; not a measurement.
{"formula": "KCaBr3", "space_group": "Pnma", "property": "surface energy and band edges", "of": {"face": "(1 0 0)", "termination": "2 Br, with K at 0.86 Å beneath it as cut"}, "method": {"name": "r²SCAN+rVV10 on a slab, with HSE06 for the band edges that are marked so", "program": "dft", "known_error": "In our tests on ten faces, ionisation energies were on average 0.4 eV off in HSE06 and 0.8 in r²SCAN, and up to 1.1 and 1.7 too low (MgO), and seven faces' affinities 0.3 and 0.4 eV off on average, and up to 0.9 and 1.2; the surface energy is untested."}, "notes": ["The band edges are the crystal's own, and leave out the face's states in the gap.", "The cut breaks 7.4 K–Br (3.26 to 3.47 Å) and 4.9 Ca–Br (2.88 Å) bonds per nm², for the two new faces together.", "The slab is bare and stoichiometric. A learned potential (PET-OMat) chose its cut and starting positions, from which r²SCAN+rVV10 relaxed it, with its middle held. A reconstruction may have been missed.", "The remaining notes are on the crystal's structure and ground state.", "The gap of a halide in r²SCAN+rVV10 is typically 25 to 35% too narrow, by our tests."], "values": {"surface_energy_J_per_m2": 0.36, "ionisation_energy_eV": 7.61, "electron_affinity_eV": 2.18, "ionisation_energy_hse06_eV": 8.07, "electron_affinity_hse06_eV": 2.09, "gap_at_face_eV": 4.92, "filled_surface_states_above_valence_top_eV": 0.5, "tensile_surface_stress_averaged_over_directions_N_per_m": 0.1, "outer_atoms_move_out_from_slab_middle_A": {"Br": -0.2}}, "structure": {"cell": {"a": 8.004, "b": 10.889, "c": 7.442}, "sites": [["K", "4c", 0.086, 0.25, 0.4676], ["Ca", "4a", 0, 0, 0], ["Br", "4c", 0.4703, 0.25, 0.6145], ["Br", "8d", 0.1927, 0.5562, 0.6842]], "relaxed_in": "r²SCAN+rVV10", "starting_structure": "a calculated one from the Materials Cloud three-dimensional crystals database, as copied in the data set Massive Atomic Diversity", "slab": {"atoms": 60, "thickness_A": 24.0, "surface_cell": {"a": 7.44, "b": 10.89, "gamma": 90.0}}}, "ground_state": {"method": "r²SCAN+rVV10", "program": "dft", "energy_above_hull_meV_per_atom": 9, "magnetic_order": "none"}, "notes_on_the_results": {"notes": ["The remaining notes are on the crystal's structure and ground state.", "The crystal lies 9 meV per atom above another structure of this formula, one from the Materials Project in space group Cmcm."]}, "run_times": {"this_property": ["The learned potential PET-OMat, first guess at the structure, which DFT may not use (20 atoms): 13 s on 4 vCPUs (AMD EPYC).", "The learned potential PET-OMat, screening and relaxations of candidate slabs, 3 runs (at most 128 atoms): from 48 s (1 face) to 10 min (13 faces) on 16 vCPUs (AMD EPYC), summing to 12 min.", "r²SCAN+rVV10 single point, 9 runs (cell with vacuum): from 13 s (40 atoms, 4 k-points) to 30 s (60 atoms, 6 k-points) on 16 vCPUs (AMD EPYC), summing to 3.0 min.", "r²SCAN+rVV10 single point, 7 runs (20 atoms): from 16 s (18 k-points) to 29 s (9 k-points, cell with vacuum) on 4 vCPUs (AMD EPYC), summing to 2.5 min.", "r²SCAN+rVV10 relaxation in a fixed cell, 8 runs (cell with vacuum): from 14 s (20 atoms, 6 k-points, 5 steps) to 41 s (60 atoms, 6 k-points, 4 steps) on 16 vCPUs (AMD EPYC), summing to 3.8 min.", "r²SCAN+rVV10 single point with band energies, 4 runs (cell with vacuum): from 67 s (40 atoms, 9 k-points, bands at 16 k-points) to 99 s (60 atoms, 6 k-points, bands at 14 k-points) on 16 vCPUs (AMD EPYC), summing to 5.4 min.", "r²SCAN+rVV10 single point with band energies, 2 runs (20 atoms, bands at 1 k-point): 16 s (8 k-points) and 19 s (18 k-points) on 4 vCPUs (AMD EPYC).", "HSE06 single point with band energies (20 atoms, 8 k-points, bands at 1 k-point): 18 s on 16 vCPUs (AMD EPYC).", "HSE06 single point, 4 runs (4 k-points, cell with vacuum): from 17 s (20 atoms) to 58 s (40 atoms) on 16 vCPUs (AMD EPYC), summing to 2.6 min.", "Together these used 7.4 vCPU-hours.", "These runs were for 4 cuts of its faces together."]}}